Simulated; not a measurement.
{"formula": "Cu2HgSiSe2S2", "space_group": "Fmm2", "property": "point defect", "of": {"defect": "S vacancy"}, "method": {"name": "HSE06 supercell at one k-point, with the atoms held where r²SCAN left them after a search in PBEsol, and corrected for its size", "program": "VASP 6.6.1, with our DFT code for the band gap and the permittivities, and pydefect 0.10.1 for the correction", "known_error": "Seven anion vacancies' levels were 0.5 eV from measured ones on average."}, "notes": ["Charges from +2 to −2 were calculated, in a supercell of 48 atoms whose images lie 10.3 Å apart. There, at one mean-value k-point, away from Γ, VASP relaxed 14 defect structures with PBEsol, and then, with r²SCAN, the best at each charge that the defect held. A relaxation stops, often at its first step in the second functional, once it is predicted to gain under 4 meV more in the first or 8 meV in the second, and that gain is counted. One that runs out of steps may have up to 50 meV left. The size correction (after Kumagai and Oba) uses a static permittivity of 10.9 to 17.2 by axis, from our DFT code's perturbation theory with r²SCAN. That functional gives this crystal a direct gap of only 0.53 eV, so the permittivity is a rough one, from a coarse k-mesh that avoids the points of high symmetry.", "The remaining notes are on the crystal's structure and ground state.", "r²SCAN puts Cu's and Ag's filled d levels too high, so such a compound's gap is typically 0.6 to 1.1 eV too narrow, and can close."], "caution": "Some of these results are doubtful; see the notes after them.", "values": {"host_band_gap_eV": 1.32, "stable_charges": [2, 0, -1], "transition_levels": [{"charges": "+2/0", "above_valence_band_eV": 0.31, "below_conduction_band_eV": 1.01}, {"charges": "0/-1", "above_valence_band_eV": 1.28, "below_conduction_band_eV": 0.03}]}, "structure": {"cell": {"a": 7.92, "b": 7.962, "c": 10.574}, "sites": [["Cu", "8b", 0.25, 0.25, 0], ["Hg", "4a", 0, 0, 0.2376], ["Si", "4a", 0, 0, 0.7272], ["Se", "8c", 0, 0.2195, 0.8681], ["S", "8d", 0.2167, 0, 0.6043]], "relaxed_in": "r²SCAN", "starting_structure": "a calculated one from the Open Quantum Materials Database"}, "ground_state": {"method": "r²SCAN", "program": "our DFT code", "energy_above_hull_meV_per_atom": 23, "magnetic_order": "none"}, "notes_on_the_results": {"notes": ["VASP then ran HSE06 on five of the defect's structures and on the perfect cell, with the atoms held. Those are the states that were stable in r²SCAN or might become so, and the hybrid hasn't tested any other charge. The valence-band top is the perfect cell's highest level, moved by r²SCAN's step from its k-point to the true top, and the gap of 1.3 eV is HSE06's by our DFT code. These values leave out spin–orbit coupling, which hardly changes the ground state's gap.", "As the Fermi level rises through the gap, the defect's charge goes from +2 to 0, then −1. (+2/0) lies 0.31 eV above the valence-band top and 1.01 eV below the conduction-band bottom. It takes more than one electron at once (negative U), and there the charge +1 lies 0.76 eV higher. (0/−1) lies 1.28 eV above the valence-band top and 0.03 eV below the conduction-band bottom.", "Counting from the valence-band top, the study from r²SCAN's energies, in the same gap, has (+2/0) at 0.17 eV.", "At a charge of +2, its nearest Si (at first 2.15 Å away) moves about 0.65 Å outwards, and its 2 nearest Cu (at first 2.29 Å away) move about 0.75 Å outwards. At a charge of 0, one Hg atom nearby moves 2.2 Å, into the empty site, and then has 1 Si at 2.62 Å and 2 Cu at 2.82 to 2.89 Å. At a charge of −1, with one unpaired electron and 50% of the atoms' spin on one Hg and one Si, one Hg atom nearby moves 2.1 Å, into the empty site, and then has 1 Si at 2.69 Å and 2 Cu at 2.77 to 2.81 Å.", "Not every starting structure settled in the search for a distortion that traps an electron at a charge of +2, so a lower state at a charge of +1 may have been missed.", "At a charge of 0 and −1 it has in effect become Hg on S's site beside a vacancy of Hg. No barrier to that change was calculated, so a plain vacancy may persist, with other levels. Only the nearest neighbours are listed, so longer bonds may be left out.", "The level (0/−1) lies so near the conduction-band bottom that the charge −1 may not be stable."]}, "run_times": {"this_property": ["Our DFT code, r²SCAN single point (8 atoms, 4×4×4 k-mesh): 5 s on 4 vCPUs (AMD EPYC).", "Our DFT code, HSE06 single point with band energies (8 atoms, 5×5×5 k-mesh, bands at 2 k-points): 83 s on 16 vCPUs (AMD EPYC).", "Our DFT code, r²SCAN single point with band energies (8 atoms, 5×5×5 k-mesh, bands at 4 k-points): 11 s on 4 vCPUs (AMD EPYC).", "Our DFT code, r²SCAN DFPT permittivity and Born charges with their ground state (8 atoms, 4×4×4 k-mesh): 7.1 min on 4 vCPUs (AMD EPYC).", "Our DFT code, r²SCAN DFPT Γ-point phonons with their ground state (8 atoms, 4×4×4 k-mesh): 27 s on 16 vCPUs (AMD EPYC).", "pydefect, finite-size charge corrections, 19 runs: 2 to 3 s each on 4 vCPUs (AMD EPYC), summing to 48 s.", "Its runs, timed or not, include those on the perfect crystal, and the semilocal search for the defect's structures."]}}